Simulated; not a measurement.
{"material": "amorphous SiO₂/largely crystalline HfO₂ with an oxide layer of 50% Po and 50% Y, at 3.6×10¹⁴ cations/cm²", "family": "thinner and thicker dipole layers between amorphous silica and largely crystalline hafnia", "design": {"dopant": "Y", "codopant": "Po", "share": 50, "cations": 4}, "added_cations_1e14_per_cm2": {"Po": 1.81, "Y": 1.81}, "method": "Learned potentials made this structure. NEP89 quenched the two films, and PET-MAD relaxed them, and then, with every mass set to 25 u, melted the middle of the stack at 5000 K, held it at 3200 K for 4.5 ps, cooled it to 1400 K in 9 ps and then to 100 K, and relaxed it. r²SCAN at 500 eV (PAW, Γ point, dipole correction) then relaxed it for up to 12 steps, towards 0.12 eV/Å. Atoms tagged 0 stayed where the potentials put them, and those tagged 2 moved as one body. The undoped stacks' and crystalline oxides' values were calculated beforehand in the DFT code, with the same PAW files. A threshold shift is the vacuum step of a blank, which is the same stack with a layer of HfO₂, less this stack's. The blank's layer has as many cations as this one. What HSE06 adds to the blank is taken from a blank with eight. No cell was tested for whether bonds still join the silica to the hafnia.", "check_against_measurements": "At this dose the method failed its check. With La, Al and Y, mean shifts from the blank were 0.165 V off, where predicting no shift gives 0.166, though the three came out in the measured order. From the stack with no layer, which wasn't the check's zero, they were 0.05 V off. The measured values were interpolated or scaled from other doses, and the other elements and quantities are unchecked at this one. No measured shift was compared for Po. Measured with Y alone, in other stacks: −0.14 V for 0.1 nm of its oxide, and −0.22 V for 0.7 nm (Zheng et al., IEEE Transactions on Electron Devices, 2022).", "limits": "There is no silicon channel, gate metal or fixed charge, and the layer was put at the interface by hand. The potentials have no explicit long-range electrostatics. PET-MAD's energies favour large dipoles more than r²SCAN's do, so it probably exaggerates differences between layers. The slab's free faces can set its gap. The melt's height is fixed by an assumed volume for each oxide, which the added thickness mostly repeats.", "note": "This is one small glass. Its step scatters from glass to glass by 0.6 to 1.2 V, depending on the layer, so only the mean of many is a prediction. A state's shares are as the DFT code divides it among the atoms, and another division would give other shares.", "zero_of_the_shifts": "The blank only adds HfO₂ to HfO₂, which should shift nothing, yet its vacuum step lies 0.21 ± 0.05 V from that of the stack with no layer, for an unknown cause. So the zero of these shifts is unsure by about that much, and those from the blank were mostly more negative than the measured ones.", "threshold_shift_of_all_cells_V": {"mean": -0.517, "standard_error": 0.073, "cells": 127, "mean_from_the_stack_with_no_layer": -0.297}, "r2SCAN": {"vacuum_step_hafnia_less_silica_eV": -2.229, "slab_gap_eV": 3.294, "highest_filled_state_shares": {"Si": 0.04, "O": 0.95, "Hf": 0.0, "Y": 0.01, "Po": 0.0}, "lowest_empty_state_shares": {"Si": 0.01, "O": 0.46, "Hf": 0.07, "Y": 0.01, "Po": 0.44}, "threshold_shift_V": 0.366, "largest_force_left_eV_per_angstrom": 0.099, "dopants": {"Po": {"effective_coordination_number": 4.4, "oxygen_bond_angstrom": 2.155, "share_of_its_oxygens_on_Si": 0.4, "share_of_its_oxygens_on_Hf": 0.6}, "Y": {"effective_coordination_number": 4.52, "oxygen_bond_angstrom": 2.232, "share_of_its_oxygens_on_Si": 0.44, "share_of_its_oxygens_on_Hf": 0.56}}, "Si_O_Si_bridges": 43, "oxygens_on_one_Si": 10, "O_O_bonds": 0}, "structure_from_the_learned_potentials": {"cell_angstrom": [10.5, 10.5, 28.0], "elements": "Si O Si O O O O O O Si O O O O Si Si O Si O Si O O O O Si O Si Si O O Si O O Si Si Si O O O Si O Si O O O Si Si Si Si O O O O O O O O O O O Si Si O O Si O O Si O O O O Hf O O O O O O O O O O O Hf Hf Hf O Hf O O O O O Hf Hf O O Hf O Hf O O O Hf O O O O Hf Hf O O Hf O O O O Hf Hf O O Hf Hf O O Hf O O Hf O O O Hf Hf O O O Hf O Hf O Hf O O Y O O O O Po O Y Po O", "tags": "11101010110010101110000110000110000010011010110111100110111000100001110011112122211211121222111221212222121122212221211121121112211112211221222211111111111", "positions_angstrom": [[6.084, 2.364, 14.118], [0.022, 1.294, 10.513], [2.615, 8.42, 11.695], [9.895, 1.526, 6.185], [6.344, 2.818, 12.571], [2.95, 8.216, 5.462], [3.777, 8.033, 12.725], [3.954, 6.67, 8.887], [8.954, 2.724, 12.17], [10.209, 1.727, 12.066], [7.539, 0.433, 5.416], [5.524, 9.154, 5.387], [1.562, 7.167, 11.643], [8.316, 4.594, 7.828], [6.823, 8.998, 10.893], [4.426, 3.384, 8.71], [1.024, 10.331, 14.713], [7.218, 4.505, 8.998], [2.152, 2.565, 10.281], [0.412, 2.685, 6.727], [1.203, 8.597, 7.374], [1.874, 0.763, 8.352], [1.94, 2.366, 6.311], [7.353, 5.942, 9.735], [8.118, 6.238, 11.134], [10.326, 4.081, 6.162], [7.068, 9.426, 5.858], [8.041, 10.284, 8.457], [0.317, 2.795, 8.356], [5.685, 8.399, 9.906], [0.425, 9.732, 13.297], [9.375, 7.399, 7.408], [2.1, 6.208, 6.957], [9.219, 7.242, 5.79], [4.06, 9.236, 6.117], [2.875, 1.327, 7.162], [10.283, 8.33, 13.802], [3.12, 4.274, 8.382], [8.546, 5.795, 5.465], [7.581, 3.479, 11.766], [6.343, 9.861, 12.115], [1.636, 7.568, 6.184], [7.75, 7.765, 11.481], [5.764, 4.244, 8.357], [7.49, 3.386, 10.149], [3.377, 2.726, 11.33], [8.265, 1.59, 6.293], [4.282, 8.239, 9.153], [0.539, 6.764, 10.455], [4.594, 3.03, 10.286], [7.73, 10.008, 9.982], [0.289, 7.352, 5.258], [3.415, 0.221, 6.118], [9.741, 6.016, 11.045], [3.135, 8.792, 10.196], [9.588, 9.929, 8.121], [7.65, 5.07, 12.178], [3.551, 1.561, 12.375], [9.8, 0.269, 12.741], [7.849, 1.303, 7.872], [10.303, 8.498, 8.171], [2.657, 5.803, 8.431], [1.38, 5.865, 9.425], [7.112, 9.356, 7.49], [8.732, 4.411, 6.284], [4.313, 8.902, 7.668], [8.168, 8.371, 5.256], [1.081, 1.801, 9.386], [1.722, 9.664, 12.307], [0.016, 8.105, 9.715], [4.19, 2.051, 7.808], [7.878, 3.098, 5.791], [4.449, 7.468, 14.492], [6.258, 7.982, 14.444], [10.131, 3.988, 15.515], [9.834, 6.619, 16.797], [0.691, 4.253, 22.743], [9.171, 1.332, 16.968], [4.193, 4.253, 22.743], [0.692, 9.502, 22.744], [9.444, 1.844, 20.734], [8.621, 9.513, 15.672], [0.605, 6.116, 19.03], [7.693, 9.501, 22.743], [7.901, 10.002, 17.526], [2.518, 1.84, 18.494], [3.819, 9.665, 17.312], [4.194, 9.502, 22.743], [0.368, 4.815, 17.172], [5.943, 9.819, 20.924], [5.941, 1.846, 20.734], [9.444, 9.818, 20.923], [7.658, 5.893, 19.103], [5.928, 0.125, 17.24], [2.58, 6.862, 18.566], [2.442, 8.351, 22.314], [4.189, 7.062, 22.681], [9.687, 9.066, 18.086], [9.444, 3.102, 22.316], [2.342, 5.426, 17.093], [4.193, 5.687, 21.213], [7.695, 4.252, 22.744], [7.695, 7.06, 22.684], [4.194, 1.812, 22.69], [9.177, 7.184, 18.63], [2.442, 4.571, 20.925], [4.195, 5.708, 19.151], [5.278, 0.976, 14.366], [9.444, 4.566, 20.921], [5.943, 3.101, 22.317], [9.444, 8.351, 22.314], [7.764, 0.858, 19.089], [0.693, 7.06, 22.687], [4.194, 0.44, 21.218], [2.437, 7.097, 20.73], [6.839, 2.988, 17.341], [0.694, 1.811, 22.689], [3.839, 9.132, 15.398], [5.852, 6.725, 18.458], [9.79, 2.086, 18.724], [2.445, 1.849, 20.735], [5.231, 6.077, 16.636], [4.147, 4.437, 16.182], [2.443, 3.103, 22.318], [4.416, 8.151, 18.505], [7.305, 8.188, 18.114], [8.442, 2.98, 16.138], [5.944, 4.569, 20.925], [5.944, 7.095, 20.732], [5.819, 1.796, 18.463], [9.204, 3.867, 17.951], [2.725, 0.798, 16.819], [4.154, 3.001, 17.85], [7.694, 0.437, 21.216], [0.692, 5.688, 21.214], [5.491, 3.579, 14.99], [4.113, 0.578, 19.079], [7.693, 1.81, 22.686], [0.694, 0.439, 21.217], [2.697, 3.121, 15.045], [7.695, 5.686, 21.214], [9.446, 7.094, 20.732], [5.943, 8.352, 22.313], [2.444, 9.823, 20.926], [3.086, 4.151, 12.14], [6.974, 9.947, 14.067], [0.927, 2.368, 12.953], [2.115, 8.491, 17.536], [7.59, 1.93, 14.654], [3.434, 5.633, 14.599], [1.781, 4.306, 13.671], [1.054, 3.189, 18.262], [3.025, 0.914, 14.338], [0.024, 8.695, 15.942], [0.774, 0.779, 19.109]]}, "structure_after_r2SCAN": {"cell_angstrom": [10.5, 10.5, 28.0], "elements": "Si O Si O O O O O O Si O O O O Si Si O Si O Si O O O O Si O Si Si O O Si O O Si Si Si O O O Si O Si O O O Si Si Si Si O O O O O O O O O O O Si Si O O Si O O Si O O O O Hf O O O O O O O O O O O Hf Hf Hf O Hf O O O O O Hf Hf O O Hf O Hf O O O Hf O O O O Hf Hf O O Hf O O O O Hf Hf O O Hf Hf O O Hf O O Hf O O O Hf Hf O O O Hf O Hf O Hf O O Y O O O O Po O Y Po O", "tags": "11101010110010101110000110000110000010011010110111100110111000100001110011112122211211121222111221212222121122212221211121121112211112211221222211111111111", "positions_angstrom": [[6.026, 2.459, 14.095], [0.026, 1.273, 10.505], [2.63, 8.385, 11.709], [9.895, 1.526, 6.185], [6.318, 2.859, 12.545], [2.95, 8.216, 5.462], [3.769, 8.001, 12.763], [3.954, 6.67, 8.887], [8.936, 2.686, 12.163], [10.201, 1.697, 12.053], [7.539, 0.433, 5.416], [5.524, 9.154, 5.387], [1.564, 7.14, 11.648], [8.316, 4.594, 7.828], [6.825, 8.999, 10.892], [4.426, 3.384, 8.71], [0.993, 10.332, 14.701], [7.218, 4.508, 8.99], [2.125, 2.595, 10.272], [0.412, 2.685, 6.727], [1.203, 8.597, 7.374], [1.874, 0.763, 8.352], [1.94, 2.366, 6.311], [7.348, 5.94, 9.739], [8.123, 6.239, 11.129], [10.326, 4.081, 6.162], [7.068, 9.426, 5.858], [8.041, 10.284, 8.457], [0.317, 2.795, 8.356], [5.688, 8.394, 9.911], [0.419, 9.698, 13.286], [9.375, 7.399, 7.408], [2.1, 6.208, 6.957], [9.219, 7.242, 5.79], [4.06, 9.236, 6.117], [2.875, 1.327, 7.162], [10.319, 8.291, 13.845], [3.12, 4.274, 8.382], [8.546, 5.795, 5.465], [7.587, 3.477, 11.749], [6.327, 9.87, 12.11], [1.636, 7.568, 6.184], [7.748, 7.764, 11.482], [5.764, 4.244, 8.357], [7.498, 3.388, 10.137], [3.368, 2.711, 11.297], [8.265, 1.59, 6.293], [4.288, 8.236, 9.151], [0.542, 6.763, 10.447], [4.595, 3.008, 10.276], [7.734, 10.005, 9.986], [0.289, 7.352, 5.258], [3.415, 0.221, 6.118], [9.745, 6.015, 11.035], [3.149, 8.773, 10.216], [9.588, 9.929, 8.121], [7.68, 5.063, 12.175], [3.519, 1.519, 12.315], [9.805, 0.231, 12.719], [7.849, 1.303, 7.872], [10.303, 8.498, 8.171], [2.657, 5.803, 8.431], [1.382, 5.858, 9.426], [7.112, 9.356, 7.49], [8.732, 4.411, 6.284], [4.313, 8.902, 7.668], [8.168, 8.371, 5.256], [1.075, 1.797, 9.377], [1.725, 9.627, 12.317], [0.029, 8.109, 9.717], [4.19, 2.051, 7.808], [7.878, 3.098, 5.791], [4.452, 7.462, 14.546], [6.253, 7.966, 14.414], [10.067, 4.081, 15.46], [9.777, 6.731, 16.752], [0.601, 4.343, 22.68], [9.108, 1.422, 16.914], [4.103, 4.344, 22.68], [0.602, 9.592, 22.681], [9.354, 1.934, 20.671], [8.532, 9.607, 15.622], [0.519, 6.2, 18.971], [7.602, 9.591, 22.68], [7.832, 10.088, 17.47], [2.427, 1.91, 18.432], [3.75, 9.746, 17.259], [4.104, 9.592, 22.68], [0.283, 4.901, 17.114], [5.853, 9.909, 20.861], [5.851, 1.936, 20.671], [9.354, 9.909, 20.86], [7.547, 5.981, 19.037], [5.855, 0.207, 17.176], [2.493, 6.93, 18.496], [2.352, 8.442, 22.251], [4.099, 7.152, 22.618], [9.579, 9.157, 18.092], [9.354, 3.192, 22.253], [2.26, 5.491, 17.043], [4.103, 5.777, 21.15], [7.605, 4.342, 22.681], [7.605, 7.15, 22.621], [4.104, 1.902, 22.627], [9.072, 7.274, 18.571], [2.352, 4.661, 20.862], [4.117, 5.781, 19.078], [5.183, 1.103, 14.373], [9.354, 4.656, 20.858], [5.853, 3.192, 22.254], [9.354, 8.441, 22.252], [7.678, 0.949, 19.028], [0.603, 7.15, 22.625], [4.104, 0.53, 21.155], [2.347, 7.188, 20.667], [6.774, 3.071, 17.301], [0.604, 1.901, 22.626], [3.899, 9.206, 15.365], [5.755, 6.828, 18.391], [9.709, 2.181, 18.669], [2.355, 1.939, 20.672], [5.067, 6.225, 16.534], [4.041, 4.492, 16.121], [2.353, 3.194, 22.255], [4.301, 8.239, 18.489], [7.202, 8.265, 18.018], [8.378, 3.069, 16.08], [5.854, 4.659, 20.862], [5.854, 7.185, 20.669], [5.742, 1.874, 18.396], [9.126, 3.964, 17.896], [2.612, 0.832, 16.782], [4.064, 3.058, 17.768], [7.604, 0.527, 21.153], [0.602, 5.779, 21.151], [5.461, 3.71, 14.944], [4.03, 0.657, 19.02], [7.603, 1.9, 22.623], [0.604, 0.529, 21.154], [2.645, 3.165, 15.0], [7.605, 5.776, 21.151], [9.356, 7.184, 20.669], [5.853, 8.442, 22.25], [2.354, 9.913, 20.863], [3.116, 4.127, 12.135], [6.808, 9.993, 14.095], [0.909, 2.349, 12.953], [2.037, 8.517, 17.383], [7.516, 1.992, 14.641], [3.311, 5.654, 14.541], [1.764, 4.316, 13.585], [0.975, 3.264, 18.188], [2.946, 0.963, 14.276], [-0.047, 8.791, 15.929], [0.683, 0.862, 19.051]]}, "run_times": ["melt and quench of 2 cells with the learned potential PET-MAD, 64 runs (155 atoms): 2,011 to 4,575 s each on 4 vCPUs (AMD EPYC, Intel Xeon).", "r²SCAN relaxation, 128 runs (155 atoms): 317 to 1,698 s each on 16 vCPUs (AMD EPYC, Intel Xeon).", "HSE06 single point, 4 runs (155 atoms): 602 to 861 s each on 16 vCPUs (AMD EPYC)."]}